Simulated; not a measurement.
{"formula": "Sc6Cu5Ga", "space_group": "Cmmm", "property": "optical response and colour of a metal", "method": {"name": "r²SCAN", "program": "dft", "known_error": "In our tests on 21 metals, its reflectance near 633 nm missed the measured one by 4 percentage points in the median, but by 19 to 28 in copper, TiN and AuAl₂, and in an earlier test by 38 in VN."}, "notes": ["The spectrum is that of independent particles, without local fields or spin–orbit coupling. The free electrons' damping isn't calculated, but taken as 0.1 eV. The transitions between bands are smeared by 0.1 eV, and their lifetimes, which would smooth peaks and dips, are left out.", "A reflectance is a flat surface's at normal incidence, and the colour is that of its mirror reflection in daylight. They and ε are means over polarisations. The film is free-standing and has that mean ε, and the sunlight is AM1.5G. The sphere is far smaller than the wavelength, and a value for a range is a mean over photon energy. The dip is the lowest clear local minimum from 390 to 750 nm, and its place is only rough.", "r²SCAN puts the filled d bands of Cu too high, so any transitions from them begin too low, in a true metal by some tenths of an eV.", "The lowest plasmon is taken as the first energy at which ε₁ rises through zero with an ε₂ under 2, or under 5 if that zero is sharp. The strongest peak of energy loss can lie far higher. Over 8 eV ε₁ often grazes zero, so the plasmon can be many eV wide, and another zero could have counted. Its energy hasn't been tested against measurement."], "values": {"unscreened_plasma_energy_of_free_electrons_eV": 3.9, "least_unscreened_plasma_energy_over_polarisations_eV": 3.82, "polarisation_of_plasmon_and_onset": "none, as they are those of the mean ε", "lowest_plasmon_eV": 13.23, "interband_onset_eV": null, "reflectance_percent": {"450 nm": 35, "550 nm": 38, "633 nm": 43, "650 nm": 44}, "permittivity_at_633_nm": {"ε1": -0.76, "ε2": 9.3}, "dip_in_reflectance": {"wavelength_nm": 480, "reflectance_percent": 34}, "interband_ε2": {"0.5 eV": 76, "0.75 eV": 30, "1 eV": 13, "1.25 eV": 10, "1.5 eV": 9.8, "2 eV": 9.1, "3 eV": 9.5, "5 eV": 11}, "plasmonic_quality_−ε1/ε2_at_633_nm": 0.08, "colour_CIELAB": {"L*": 68, "a*": 4, "b*": 4, "C*": 6}, "sunlight_absorbed_by_an_opaque_piece_percent": 44, "daylight_through_a_10_nm_film_percent": 45, "width_of_hyperbolic_range_eV": 0.0, "absorption_of_a_small_sphere_in_water_um2_per_um3": {"400 to 700 nm": 22, "700 to 1350 nm": 10}, "mean_interband_ε2_from_800_to_2500_nm": 22}, "structure": {"cell": {"a": 4.582, "b": 13.786, "c": 6.562}, "sites": [["Sc", "4k", 0, 0, 0.2421], ["Sc", "8n", 0, 0.3309, 0.2461], ["Cu", "2b", 0.5, 0, 0], ["Cu", "4i", 0, 0.1668, 0], ["Cu", "4j", 0, 0.162, 0.5], ["Ga", "2c", 0.5, 0, 0.5]], "relaxed_in": "r²SCAN", "starting_structure": "a calculated one from the Alexandria database"}, "ground_state": {"method": "r²SCAN", "program": "dft", "energy_above_hull_meV_per_atom": 2, "magnetic_order": "none"}, "notes_on_the_results": {"notes": ["The free electrons' plasma energy is 3.90 eV (4.0 along a, 3.9 along b and 3.8 along c). The mean ε₁ first rises through zero at 2.14 eV, but with an ε₂ of 8.9 that is too damped to count as a plasmon. The lowest zero that is sharp, or has little loss, is the plasmon at 13.23 eV.", "Up to 8 eV, the mean ε₂ of the transitions between bands has a local peak of 11 at 5.2 eV. It is already over 1 at 0.3 eV, the lowest energy that is looked at, so no onset is given. A clear window, in which it stays under 1 just above the plasmon, is looked for only where the plasmon lies under 5 eV.", "The absorption of a small sphere of it in water has no strong, clear peak between 0.5 and 5 eV. The sphere's plasmon needs ε₁ near −3.5 and a small ε₂.", "From 5.13 eV to 5.19 eV, ε₁ is negative for one polarisation and positive for another, and that is the widest of several such stretches. But to count as hyperbolic it has to be larger in size than ε₂ in both, and no such range is 0.05 eV wide. Within that stretch it comes nearest at 5.16 eV, where ε is −0.36 + 12i along a, −0.19 + 11i along b and 0.29 + 11i along c."]}, "run_times": {"this_property": ["r²SCAN single point with independent-particle optics (12 atoms, 320 k-points, 80-point k-mesh for the optics, 181 bands, k·p interpolation between the k-points): 2.2 min on 4 vCPUs (AMD EPYC)."]}}